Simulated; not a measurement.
{"formula": "C3H10CdNO7P", "space_group": "Cc", "property": "spin–orbit splittings at the band edges", "method": {"name": "r²SCAN with spin–orbit coupling", "program": "dft", "known_error": "In our tests on 11 semiconductors with no atom heavier than tellurium, r²SCAN's split-off energies were typically 5% under the measured ones (in Carrier and Wei, arXiv:cond-mat/0403409), while its gaps are usually too narrow, and its spin splittings have had only one test against measurement (Sakano et al., arXiv:1205.3005)."}, "notes": ["The bands, and so the gap, were made self-consistent with spin–orbit coupling, with no atom moved.", "Coordinates of k are in the reciprocal axes of the conventional cell.", "The remaining notes are on the crystal's structure and ground state.", "The gap in r²SCAN+rVV10 is typically 20 to 30% too narrow, by our tests."], "structure": {"cell": {"a": 9.737, "b": 4.888, "c": 16.688, "beta": 93.57}, "sites": [["N", "4a", 0.0018, 0.2054, -0.0004], ["H", "4a", 0.021, 0.06, 0.0445], ["H", "4a", 0.0632, 0.0038, 0.896], ["H", "4a", 0.0663, 0.2878, 0.2208], ["H", "4a", 0.0991, 0.4736, 0.4414], ["H", "4a", 0.2108, 0.2722, 0.9862], ["H", "4a", 0.1966, 0.3401, 0.7551], ["H", "4a", 0.2354, 0.0965, 0.8135], ["H", "4a", 0.4131, 0.3706, 0.9355], ["H", "4a", 0.4136, 0.193, 0.515], ["H", "4a", 0.4518, 0.3655, 0.7679], ["Cd", "4a", 0.3397, 0.0799, 0.1785], ["C", "4a", 0.1198, 0.3973, 0.9942], ["C", "4a", 0.378, 0.265, 0.3656], ["C", "4a", 0.468, 0.4407, 0.423], ["P", "4a", 0.1415, 0.3989, 0.5859], ["O", "4a", 0.0008, 0.2671, 0.5964], ["O", "4a", 0.1793, 0.395, 0.1522], ["O", "4a", 0.1849, 0.1447, 0.7622], ["O", "4a", 0.2528, 0.1883, 0.5726], ["O", "4a", 0.3267, 0.052, 0.3922], ["O", "4a", 0.3599, 0.3579, 0.2951], ["O", "4a", 0.4883, 0.1843, 0.7542]], "relaxed_in": "r²SCAN+rVV10", "starting_structure": "a measured one from the Crystallography Open Database"}, "values": {"r²SCAN_gap_without_the_coupling_eV": 5.3, "r²SCAN_gap_with_the_coupling_eV": 5.3, "valence_top_at": "near k = (1, 0.03, 0)", "conduction_bottom_at": "Γ", "valence_spin_splitting_meV": 2, "valence_spin_splitting_coefficient_α_eV_Å": "under 0.05", "conduction_spin_splitting_meV": 0, "conduction_spin_splitting_coefficient_α_eV_Å": "under 0.05"}, "ground_state": {"method": "r²SCAN+rVV10", "program": "dft", "energy_above_hull_meV_per_atom": 112, "magnetic_order": "none"}, "notes_on_the_results": {"notes": ["Without the coupling, neither edge is a threefold level that lies clear of the other bands, so no split-off energy is given.", "Spins at the valence edge: the band's two branches lie 1.5 meV apart. The edge lies 0.036 Å⁻¹ from the zone-boundary point k = (1, 0, 0), where time reversal makes them meet, and under 1 meV higher than the band there. Near that point they have no splitting that is linear in k, or one with a coefficient under 0.05 eV Å. The fit gives about 0.021, which is too small to be resolved here.", "Spins at the conduction edge: the band's two branches lie within 1 meV of each other. Near Γ they have no splitting that is linear in k, or one with a coefficient under 0.05 eV Å."]}, "run_times": {"this_property": ["r²SCAN single point (46 atoms, 24 k-points): 20 s on 4 vCPUs (AMD EPYC).", "r²SCAN single point (46 atoms, 120 k-points): 25 s on 16 vCPUs (AMD EPYC).", "r²SCAN single point with band energies, 2 runs (46 atoms, 24 k-points): 16 s (bands at 32 k-points) and 24 s (bands at 58 k-points) on 16 vCPUs (AMD EPYC).", "r²SCAN+SOC single point with band energies (46 atoms, 24 k-points, with a search for the band edges over many further k-points): 92 s on 16 vCPUs (AMD EPYC).", "Together these used 43 vCPU-minutes."]}}